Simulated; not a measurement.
{"formula": "Bi2ZnTiO6", "space_group": "P4mm", "property": "orbital make-up of the electronic states", "method": {"name": "r²SCAN, with Löwdin's projections of the states", "program": "our DFT code", "known_error": "In our tests on 61 crystals, our DFT code and VASP agreed within 0.05 eV on a centre and 1 point on a share nine times in ten, but another choice of orbitals often changes a share by 10 to 60% of itself, and typically moves a centre by 0.1 eV, or by 0.3 for an early metal's d and 0.7 for a metal's p."}, "notes": ["Our DFT code projects the states on free atoms' orbitals, made orthogonal by Löwdin's method, and our own script averages over energy, so counts and shares are approximate.", "A shell's centre is the mean energy of the middle 80% of its filled states, over all its element's atoms, and its marks are the means around their 10% and 90% points. Its count includes its share of the bonds, so a formally empty shell has one too.", "What a shell has below the lowest energy that is counted, as in the 2s bands of N, O and F, is left out, so its count can be short.", "In our tests against measurement (in arXiv:1505.05245 and arXiv:2007.11150), r²SCAN put the d states of Zn and Cd 1.6 to 3.2 eV too high.", "Energies are from the valence-band top, and states are counted down to −12 eV, or −17 for Bi 6s and Zn 3d. A shell may have gaps between its marks, so its centre is a mean and needn't be a level. Weight in a distant band can pull a mark far out, and the centre too.", "The shares of the highest filled and the lowest empty state are means over any states that are degenerate with them. Those within 0.3 eV can differ, since a flatter band nearby can outweigh that state.", "The rest of the states lies in shells that aren't named, such as most elements' outer s, or in no orbital, as between the atoms. Most metals' empty p shells aren't projected on, so their neighbours' counts and shares take in part of that weight.", "These states are calculated without spin–orbit coupling, which would split Bi 6p.", "The remaining notes are on the crystal's structure and ground state.", "The gap in r²SCAN is typically 20 to 30% too narrow, by our tests.", "With spin–orbit coupling a gap in r²SCAN is usually too narrow, so it needn't be nearer the real one than the gap without."], "values": {"filled_shells": {"Bi 6s": {"electrons_per_atom": 1.8, "centre_eV": -8.91, "lower_mark_eV": -10.3, "upper_mark_eV": -2.1}, "Bi 6p": {"electrons_per_atom": 1.3, "centre_eV": -4.06, "lower_mark_eV": -5.8, "upper_mark_eV": -1.7}, "Zn 3d": {"electrons_per_atom": 9.9, "centre_eV": -4.67, "lower_mark_eV": -5.7, "upper_mark_eV": -2.4}, "Ti 3d": {"electrons_per_atom": 2.0, "centre_eV": -3.82, "lower_mark_eV": -5.7, "upper_mark_eV": -1.9}, "O 2p": {"electrons_per_atom": 5.0, "centre_eV": -3.08, "lower_mark_eV": -5.8, "upper_mark_eV": -0.9}}, "shares_within_0.3_eV_of_the_valence_band_top_percent": {"O 2p": 82, "Bi 6s": 9, "Zn 3d": 3, "Bi 6p": 2, "Ti 3d": 1, "the rest": 2}, "shares_within_0.3_eV_of_the_conduction_band_bottom_percent": {"Bi 6p": 67, "O 2p": 9, "Ti 3d": 4, "Bi 6s": 2, "Zn 3d": 1, "the rest": 18}, "shares_of_the_highest_filled_state_percent": {"O 2p": 84, "Bi 6s": 12, "Zn 3d": 2, "Bi 6p": 1, "the rest": 2}, "shares_of_the_lowest_empty_state_percent": {"Bi 6p": 69, "O 2p": 7, "Ti 3d": 3, "Bi 6s": 2, "Zn 3d": 1, "the rest": 19}}, "structure": {"cell": {"a": 5.257, "c": 4.869}, "sites": [["Bi", "2c", 0.5, 0, 0], ["Zn", "1a", 0, 0, 0.4471], ["Ti", "1b", 0.5, 0.5, 0.4179], ["O", "1a", 0, 0, 0.8335], ["O", "1b", 0.5, 0.5, 0.7812], ["O", "4d", 0.257, 0.257, 0.2765]], "relaxed_in": "r²SCAN", "starting_structure": "a calculated one from the Alexandria database"}, "ground_state": {"method": "r²SCAN", "program": "our DFT code", "energy_above_hull_meV_per_atom": 60, "magnetic_order": "none"}, "notes_on_the_results": {"notes": ["The remaining notes are on the crystal's structure and ground state.", "Another structure of this formula, one from the Materials Project in space group Cm, lies 25 meV per atom below the crystal."]}, "run_times": {"this_property": ["Our DFT code, r²SCAN single point with density of states (10 atoms, 5×5×5 k-mesh, 1,452-point k-mesh for the density of states): 18 s on 16 vCPUs (Intel Xeon)."]}}